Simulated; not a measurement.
{"formula": "LuNiSi3", "space_group": "Cmmm", "property": "sound speeds, the Debye temperature, and rough estimates of the thermal conductivity", "method": {"name": "Christoffel's equation for sound, starting from the crystal as relaxed in OFR2", "program": "VASP 6.6.1", "run_in": "OFR2", "by_quantity": ["Debye temperature, longitudinal speed of sound, transverse speed of sound: OFR2, from the elastic constants"], "in_general": "The elastic constants, from strained cells in the ground state's own method, give the speeds and the Debye temperature. Cahill's model gives the conductivity of a glass, and Slack's formula a rough one for the crystal, with no scattering calculated and the anharmonicity guessed from Poisson's ratio. In our test on 51 measured crystals, with r²SCAN's elastic constants, Slack's was typically off by a factor of 2.6, either way. The ground state's own program gives the stresses. Our own scripts fit the elastic constants to them, and apply the published formulas."}, "caution": "Some of these results are doubtful; see the notes after them.", "structure": {"cell": {"a": 3.876, "b": 20.691, "c": 3.868}, "sites": [["Lu", "4i", 0, 0.1693, 0], ["Ni", "4j", 0, 0.3886, 0.5], ["Si", "4i", 0, 0.4434, 0], ["Si", "4j", 0, 0.0568, 0.5], ["Si", "4j", 0, 0.2818, 0.5]], "relaxed_in": "OFR2", "starting_structure": "a calculated one, made by putting other elements into a structure from the Materials Project or the Crystallography Open Database and relaxing it with the learned potential PET-OMat"}, "values": {"longitudinal_sound_speed_of_a_polycrystal_in_km/s": 6.08, "shear_sound_speed_of_a_polycrystal_in_km/s": 3.61, "Debye_mean_of_the_sound_speeds_in_km/s": 3.98, "highest_sound_speed_in_any_direction_in_km/s": 6.85, "lowest_sound_speed_in_any_direction_in_km/s": 3.33, "acoustic_impedance_of_a_polycrystal_in_MRayl": 41.4, "Debye_temperature_from_the_elastic_constants_in_K": 476, "least_lattice_thermal_conductivity_at_300_K_by_Cahill's_model_in_W/(m_K)": 1.03, "lattice_thermal_conductivity_at_300_K_by_Slack's_formula_in_W/(m_K)": null}, "notes_on_the_results": {"notes": ["Sound, from the elastic constants by VASP's OFR2: in a polycrystal 6.08 km/s lengthwise and 3.61 in shear, from a bulk modulus of 133 GPa, a shear modulus of 88.7 GPa and a density of 6.81 g/cm³. Its acoustic impedance is 41.4 MRayl.", "The three waves' speeds in km/s are 6.08, 3.77 and 3.33 along a; 6.85, 3.77 and 3.42 along b; 5.76, 3.42 and 3.33 along c. Over all directions they range from 3.33 to 6.85.", "Debye temperature: 476 K, from a mean speed of 3.98 km/s, which is over the single crystal's directions and weights the slowest waves most.", "Cahill's model gives 1.03 W/(m K) at 300 K for the conductivity that its lattice would have as a glass, which is roughly the least that it could have.", "In OFR2 it is a metal, whose electrons carry and scatter heat, so Slack's estimate is left out.", "A strain moves atoms by up to 0.07 Å, so a constant may depend on the strain's size."]}, "run_times": {"this_calculation": ["The learned potential PET-OMat, finite-difference Hessian to precondition DFT's relaxation, 7 runs (10 atoms): 7 to 10 s each on 4 vCPUs (AMD EPYC), summing to 64 s.", "VASP, OFR2 relaxation in a fixed cell for the elastic constants, 7 runs (10 atoms, 15×15×15 k-mesh): from 82 min to 3.6 h (both of those: 3 steps) on 32 vCPUs, summing to 19 h.", "VASP, OFR2 single point for the elastic constants (10 atoms, 15×15×15 k-mesh): 43 min on 32 vCPUs (AMD EPYC).", "Together these used 647 vCPU-hours."]}}